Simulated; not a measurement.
{"formula": "Nb3V3Sb2", "space_group": "Pmm2", "property": "electric field gradients and quadrupole couplings", "method": {"name": "r²SCAN", "program": "dft", "known_error": "In our tests on 74 crystals, 83 quadrupole couplings of various elements lay typically 10% from the measured ones, and within 25% four times in five, though small ones can be far off."}, "notes": ["The gradients are for atoms at rest. Vzz is the tensor's principal value of largest size. A coupling is the size of eQVzz/h, for the isotope's tabulated quadrupole moment Q (Stone, IAEA, INDC(NDS)-0833, 2021). A site's number counts its element's sites in the structure's order.", "Spin–orbit coupling is left out, which can move the gradients at and beside Sb. In our tests it moved some heavy elements' by next to nothing, and Bi's in Bi₂Se₃ by over half."], "caution": "Some of these results are doubtful; see the notes after them.", "values": {"sites": {"Nb1": {"Vzz_1e21_V_per_m2": -2.66, "asymmetry": 0.38, "isotope": "93Nb", "quadrupole_coupling_size_MHz": 20.6, "highest_NQR_line_MHz": 3.39}, "Nb2": {"Vzz_1e21_V_per_m2": 2.88, "asymmetry": 0.35, "isotope": "93Nb", "quadrupole_coupling_size_MHz": 22.3, "highest_NQR_line_MHz": 3.67}, "V1": {"Vzz_1e21_V_per_m2": -1.93, "asymmetry": 0.93, "isotope": "51V", "quadrupole_coupling_size_MHz": 2.42, "highest_NQR_line_MHz": 0.471}, "V2": {"Vzz_1e21_V_per_m2": -1.94, "asymmetry": 0.47, "isotope": "51V", "quadrupole_coupling_size_MHz": 2.44, "highest_NQR_line_MHz": 0.511}, "Sb1": {"Vzz_1e21_V_per_m2": -4.42, "asymmetry": 0.84, "Vzz_axis": "along a", "isotope": "121Sb", "quadrupole_coupling_size_MHz": 58.0, "highest_NQR_line_MHz": 15.7}, "Sb2": {"Vzz_1e21_V_per_m2": -4.97, "asymmetry": 0.94, "Vzz_axis": "along c", "isotope": "121Sb", "quadrupole_coupling_size_MHz": 65.3, "highest_NQR_line_MHz": 17.4}}}, "structure": {"cell": {"a": 5.09, "b": 5.163, "c": 5.097}, "sites": [["Nb", "1a", 0, 0, 0], ["Nb", "2h", 0.5, 0.2504, 0.2468], ["V", "1a", 0, 0, 0.4985], ["V", "2f", 0.2536, 0.5, 0.7567], ["Sb", "1b", 0, 0.5, 0.2635], ["Sb", "1c", 0.5, 0, 0.7424]], "relaxed_in": "r²SCAN", "starting_structure": "a calculated one from the Open Quantum Materials Database"}, "ground_state": {"method": "r²SCAN", "program": "dft", "energy_above_hull_meV_per_atom": 68, "magnetic_order": "none"}, "notes_on_the_results": {"notes": ["By Löwdin's projections, Sb1's p orbital along the axis of Vzz holds 1.21 electrons, and the two across it 1.21 each on average; Sb2's p orbital along the axis of Vzz holds 1.20 electrons, and the two across it 1.21 each on average. These counts move charge from anions to cations, so they compare only between sites with like neighbours, and to about 0.03 electron. In our tests an imbalance of under 0.2 electron followed the gradient poorly.", "At Nb1, Nb2, V1 and V2, a coarser mesh of k-points may change the gradient by up to a quarter, or by 0.04 × 10²¹ V/m² where it is small.", "Where the asymmetry is near 1, Vzz's sign and axis say little."]}, "run_times": {"this_property": ["r²SCAN single point with electric field gradients, 2 runs (8 atoms): 14 s (1,400 k-points) and 40 s (2,816 k-points) on 16 vCPUs.", "r²SCAN single point (8 atoms, 640 k-points): 48 s on 4 vCPUs (Intel Xeon).", "Together these used 18 vCPU-minutes."]}}